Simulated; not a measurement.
{"material": "amorphous Sr₀.₈In₀.₂O₁.₁ on 4H-SiC", "family": "amorphous insulators on GaN and silicon carbide", "design": {"channel": "4H-SiC", "host": "Sr", "guest": "In", "share": 0.2, "nitrogen": 0}, "what": "one periodic stack of amorphous Sr₀.₈In₀.₂O₁.₁ and 4H-SiC(0001), with two interfaces", "formula": "In10Sr40C120H24O67Si120", "method": "Quenched from the melt with the learned potential PET-MAD, and partly relaxed in r²SCAN with the channel's inner planes held. The barriers use this stack's line-up, HSE06 edges for the channel, and dielectric-dependent PBE0 edges for the vibrating glass. The channel is two mirrored halves, whose backs are capped with hydrogen and face each other across a gap.", "check_against_measurements": {"summary": "Barriers for holes were compared with 18 photoemission values from three groups, mostly of simple oxides on GaN. A change of insulator within one group's values was 0.63 eV off, against 1.03 eV for predicting no change, but among the metal oxides alone it was hardly better than predicting no change. Barriers for electrons failed the same check (1.6 eV off, no better than no change), and oxynitrides, the interface's own dipole and the other properties are unchecked.", "properties": {"barrier for holes": {"bar": "missed, with an error in a change of 0.63 eV, where 0.5 was allowed and predicting no change gives 1.03", "least_change_taken_as_resolved": "0.65 eV"}}, "failed": {"barrier for electrons": "an error in a change of 1.63 eV, against a bar of 0.50 and 1.60 for predicting no change"}}, "known_limit": "Against 12 measured cases on GaN and SiC, ten of this method's conduction edges were within about 0.8 eV, as often high as low. MgO's was about 3 eV too low, and that of an oxide of Al and Ti 1.5 eV too high. So a change in the barrier for electrons between insulators was no better than predicting none.", "caveats": ["By our own rule, a cell is partly crystallised if its cations' strongest Bragg peak is over half a perfect crystal's. Glassy ones have 0.15 to 0.4 of it, and some lie between.", "The hybrid's gaps of these glasses can miss those of real films by about 2 eV either way. Silica's is 9.9 eV against a measured 8.9 (Afanas'ev and Stesmans, 2000), and MgO's barriers on GaN are 2.3 eV for holes and 0.1 for electrons, against a measured 1.2 and 2.8 (Supardan and colleagues, 2019)."], "quench_ps": 13.8, "partly_crystallised": false, "strongest_bragg_peak_of_the_cations": 0.264, "barriers_ev": {"electrons": -1.379, "holes": 2.407}, "r2scan_gap_at_one_k_point_ev": 0.049, "largest_force_left_ev_angstrom": 0.13, "structure_from_learned_potential": {"lattice_angstrom": [[9.228, 5.328, 0.0], [-9.228, 5.328, 0.0], [0.0, 0.0, 51.998]], "sites_fractional": [["Si", 0.0019, 0.5032, 0.5262], ["Si", 0.1662, 0.8365, 0.526], ["Si", 0.9999, 0.0006, 0.528], ["Si", 0.168, 0.3383, 0.5292], ["Si", 0.3331, 0.6719, 0.5284], ["Si", 0.3362, 0.1672, 0.5288], ["Si", 0.5014, 0.4958, 0.5286], ["Si", 0.664, 0.8337, 0.5291], ["Si", 0.501, 0.0028, 0.5286], ["Si", 0.6746, 0.3345, 0.528], ["Si", 0.8284, 0.6682, 0.5265], ["Si", 0.8336, 0.166, 0.5274], ["C", 0.1675, 0.6692, 0.5143], ["C", 0.3342, 0.0016, 0.515], ["C", 0.1686, 0.1699, 0.516], ["C", 0.3353, 0.5028, 0.5162], ["C", 0.5003, 0.8359, 0.5154], ["C", 0.5034, 0.332, 0.5154], ["C", 0.6631, 0.667, 0.5152], ["C", 0.8323, 0.9985, 0.5152], ["C", 0.6677, 0.1664, 0.5148], ["C", 0.8355, 0.504, 0.5145], ["C", 0.998, 0.8339, 0.5144], ["C", 0.001, 0.3352, 0.5151], ["Si", 0.1671, 0.6671, 0.4786], ["Si", 0.334, 0.0008, 0.4791], ["Si", 0.1672, 0.1676, 0.4796], ["Si", 0.3337, 0.5004, 0.4797], ["Si", 0.5003, 0.8339, 0.4794], ["Si", 0.5004, 0.3328, 0.4794], ["Si", 0.6655, 0.6668, 0.4791], ["Si", 0.8327, 0.9993, 0.4793], ["Si", 0.6664, 0.1662, 0.4791], ["Si", 0.8334, 0.5005, 0.4787], ["Si", 0.9994, 0.8335, 0.4787], ["Si", 0.0003, 0.3334, 0.4791], ["C", 0.1667, 0.5, 0.4666], ["C", 0.3333, 0.8333, 0.4666], ["C", 0.1667, 1.0, 0.4666], ["C", 0.3333, 0.3333, 0.4666], ["C", 0.5, 0.6667, 0.4666], ["C", 0.5, 0.1667, 0.4666], ["C", 0.6667, 0.5, 0.4666], ["C", 0.8333, 0.8333, 0.4666], ["C", 0.6667, 1.0, 0.4666], ["C", 0.8333, 0.3333, 0.4666], ["C", 0.0, 0.6667, 0.4666], ["C", 0.0, 0.1667, 0.4666], ["Si", 0.1667, 0.5, 0.4302], ["Si", 0.3333, 0.8333, 0.4302], ["Si", 0.1667, 1.0, 0.4302], ["Si", 0.3333, 0.3333, 0.4302], ["Si", 0.5, 0.6667, 0.4302], ["Si", 0.5, 0.1667, 0.4302], ["Si", 0.6667, 0.5, 0.4302], ["Si", 0.8333, 0.8333, 0.4302], ["Si", 0.6667, 1.0, 0.4302], ["Si", 0.8333, 0.3333, 0.4302], ["Si", 0.0, 0.6667, 0.4302], ["Si", 0.0, 0.1667, 0.4302], ["C", 0.1667, 0.6667, 0.418], ["C", 0.3333, 0.0, 0.418], ["C", 0.1667, 0.1667, 0.418], ["C", 0.3333, 0.5, 0.418], ["C", 0.5, 0.8333, 0.418], ["C", 0.5, 0.3333, 0.418], ["C", 0.6667, 0.6667, 0.418], ["C", 0.8333, 0.0, 0.418], ["C", 0.6667, 0.1667, 0.418], ["C", 0.8333, 0.5, 0.418], ["C", 0.0, 0.8333, 0.418], ["C", 0.0, 0.3333, 0.418], ["Si", 0.1667, 0.6667, 0.3817], ["Si", 0.3333, 0.0, 0.3817], ["Si", 0.1667, 0.1667, 0.3817], ["Si", 0.3333, 0.5, 0.3817], ["Si", 0.5, 0.8333, 0.3817], ["Si", 0.5, 0.3333, 0.3817], ["Si", 0.6667, 0.6667, 0.3817], ["Si", 0.8333, 0.0, 0.3817], ["Si", 0.6667, 0.1667, 0.3817], ["Si", 0.8333, 0.5, 0.3817], ["Si", 0.0, 0.8333, 0.3817], ["Si", 0.0, 0.3333, 0.3817], ["C", 1.0, 0.5, 0.3698], ["C", 0.1667, 0.8333, 0.3698], ["C", 0.0, 0.0, 0.3698], ["C", 0.1667, 0.3333, 0.3698], ["C", 0.3333, 0.6667, 0.3698], ["C", 0.3333, 0.1667, 0.3698], ["C", 0.5, 0.5, 0.3698], ["C", 0.6667, 0.8333, 0.3698], ["C", 0.5, 1.0, 0.3698], ["C", 0.6667, 0.3333, 0.3698], ["C", 0.8333, 0.6667, 0.3698], ["C", 0.8333, 0.1667, 0.3698], ["Si", 1.0, 0.5, 0.3333], ["Si", 0.1667, 0.8333, 0.3333], ["Si", 0.0, 0.0, 0.3333], ["Si", 0.1667, 0.3333, 0.3333], ["Si", 0.3333, 0.6667, 0.3333], ["Si", 0.3333, 0.1667, 0.3333], ["Si", 0.5, 0.5, 0.3333], ["Si", 0.6667, 0.8333, 0.3333], ["Si", 0.5, 1.0, 0.3333], ["Si", 0.6667, 0.3333, 0.3333], ["Si", 0.8333, 0.6667, 0.3333], ["Si", 0.8333, 0.1667, 0.3333], ["C", 0.1667, 0.6667, 0.3212], ["C", 0.3333, 0.0, 0.3212], ["C", 0.1667, 0.1667, 0.3212], ["C", 0.3333, 0.5, 0.3212], ["C", 0.5, 0.8333, 0.3212], ["C", 0.5, 0.3333, 0.3212], ["C", 0.6667, 0.6667, 0.3212], ["C", 0.8333, 0.0, 0.3212], ["C", 0.6667, 0.1667, 0.3212], ["C", 0.8333, 0.5, 0.3212], ["C", 0.0, 0.8333, 0.3212], ["C", 0.0, 0.3333, 0.3212], ["H", 0.1667, 0.6667, 0.3006], ["H", 0.3333, 0.0, 0.3006], ["H", 0.1667, 0.1667, 0.3006], ["H", 0.3333, 0.5, 0.3006], ["H", 0.5, 0.8333, 0.3006], ["H", 0.5, 0.3333, 0.3006], ["H", 0.6667, 0.6667, 0.3006], ["H", 0.8333, 0.0, 0.3006], ["H", 0.6667, 0.1667, 0.3006], ["H", 0.8333, 0.5, 0.3006], ["H", 0.0, 0.8333, 0.3006], ["H", 0.0, 0.3333, 0.3006], ["Si", 0.0005, 0.5006, 0.9987], ["Si", 0.1624, 0.8341, 0.9991], ["Si", 0.9986, 0.9984, 0.0105], ["Si", 0.1667, 0.3341, 0.9992], ["Si", 0.3307, 0.6676, 0.9988], ["Si", 0.3299, 0.1631, 0.9973], ["Si", 0.5002, 0.5048, 0.9998], ["Si", 0.6642, 0.8343, 0.9989], ["Si", 0.4975, 0.0008, 0.9984], ["Si", 0.6671, 0.3367, 0.9967], ["Si", 0.8299, 0.6744, 0.9993], ["Si", 0.84, 0.1713, 1.0], ["C", 0.1658, 0.6685, 0.0117], ["C", 0.3311, 0.0003, 0.0116], ["C", 0.1664, 0.1668, 0.0126], ["C", 0.3317, 0.5012, 0.0119], ["C", 0.4986, 0.8343, 0.0116], ["C", 0.4975, 0.3329, 0.0105], ["C", 0.6644, 0.6702, 0.0127], ["C", 0.8307, 0.999, 0.0129], ["C", 0.6682, 0.1692, 0.0107], ["C", 0.8325, 0.504, 0.0107], ["C", 0.9987, 0.8322, 0.0139], ["C", 0.0025, 0.3362, 0.0127], ["Si", 0.167, 0.667, 0.0477], ["Si", 0.3337, 0.0003, 0.0476], ["Si", 0.1687, 0.1683, 0.0491], ["Si", 0.3329, 0.5008, 0.0479], ["Si", 0.4991, 0.8329, 0.0477], ["Si", 0.5001, 0.3328, 0.0472], ["Si", 0.6656, 0.6667, 0.0483], ["Si", 0.831, 0.9995, 0.0494], ["Si", 0.6668, 0.168, 0.0473], ["Si", 0.8325, 0.5, 0.0473], ["Si", 1.0, 0.8314, 0.0497], ["Si", 0.0006, 0.3349, 0.0482], ["C", 0.1667, 0.5, 0.0604], ["C", 0.3333, 0.8333, 0.0604], ["C", 0.1667, 1.0, 0.0604], ["C", 0.3333, 0.3333, 0.0604], ["C", 0.5, 0.6667, 0.0604], ["C", 0.5, 0.1667, 0.0604], ["C", 0.6667, 0.5, 0.0604], ["C", 0.8333, 0.8333, 0.0604], ["C", 0.6667, 1.0, 0.0604], ["C", 0.8333, 0.3333, 0.0604], ["C", 0.0, 0.6667, 0.0604], ["C", 0.0, 0.1667, 0.0604], ["Si", 0.1667, 0.5, 0.0968], ["Si", 0.3333, 0.8333, 0.0968], ["Si", 0.1667, 1.0, 0.0968], ["Si", 0.3333, 0.3333, 0.0968], ["Si", 0.5, 0.6667, 0.0968], ["Si", 0.5, 0.1667, 0.0968], ["Si", 0.6667, 0.5, 0.0968], ["Si", 0.8333, 0.8333, 0.0968], ["Si", 0.6667, 1.0, 0.0968], ["Si", 0.8333, 0.3333, 0.0968], ["Si", 0.0, 0.6667, 0.0968], ["Si", 0.0, 0.1667, 0.0968], ["C", 0.1667, 0.6667, 0.109], ["C", 0.3333, 0.0, 0.109], ["C", 0.1667, 0.1667, 0.109], ["C", 0.3333, 0.5, 0.109], ["C", 0.5, 0.8333, 0.109], ["C", 0.5, 0.3333, 0.109], ["C", 0.6667, 0.6667, 0.109], ["C", 0.8333, 0.0, 0.109], ["C", 0.6667, 0.1667, 0.109], ["C", 0.8333, 0.5, 0.109], ["C", 0.0, 0.8333, 0.109], ["C", 0.0, 0.3333, 0.109], ["Si", 0.1667, 0.6667, 0.1453], ["Si", 0.3333, 0.0, 0.1453], ["Si", 0.1667, 0.1667, 0.1453], ["Si", 0.3333, 0.5, 0.1453], ["Si", 0.5, 0.8333, 0.1453], ["Si", 0.5, 0.3333, 0.1453], ["Si", 0.6667, 0.6667, 0.1453], ["Si", 0.8333, 0.0, 0.1453], ["Si", 0.6667, 0.1667, 0.1453], ["Si", 0.8333, 0.5, 0.1453], ["Si", 0.0, 0.8333, 0.1453], ["Si", 0.0, 0.3333, 0.1453], ["C", 1.0, 0.5, 0.1573], ["C", 0.1667, 0.8333, 0.1573], ["C", 0.0, 0.0, 0.1573], ["C", 0.1667, 0.3333, 0.1573], ["C", 0.3333, 0.6667, 0.1573], ["C", 0.3333, 0.1667, 0.1573], ["C", 0.5, 0.5, 0.1573], ["C", 0.6667, 0.8333, 0.1573], ["C", 0.5, 1.0, 0.1573], ["C", 0.6667, 0.3333, 0.1573], ["C", 0.8333, 0.6667, 0.1573], ["C", 0.8333, 0.1667, 0.1573], ["Si", 1.0, 0.5, 0.1937], ["Si", 0.1667, 0.8333, 0.1937], ["Si", 0.0, 0.0, 0.1937], ["Si", 0.1667, 0.3333, 0.1937], ["Si", 0.3333, 0.6667, 0.1937], ["Si", 0.3333, 0.1667, 0.1937], ["Si", 0.5, 0.5, 0.1937], ["Si", 0.6667, 0.8333, 0.1937], ["Si", 0.5, 1.0, 0.1937], ["Si", 0.6667, 0.3333, 0.1937], ["Si", 0.8333, 0.6667, 0.1937], ["Si", 0.8333, 0.1667, 0.1937], ["C", 0.1667, 0.6667, 0.2058], ["C", 0.3333, 0.0, 0.2058], ["C", 0.1667, 0.1667, 0.2058], ["C", 0.3333, 0.5, 0.2058], ["C", 0.5, 0.8333, 0.2058], ["C", 0.5, 0.3333, 0.2058], ["C", 0.6667, 0.6667, 0.2058], ["C", 0.8333, 0.0, 0.2058], ["C", 0.6667, 0.1667, 0.2058], ["C", 0.8333, 0.5, 0.2058], ["C", 0.0, 0.8333, 0.2058], ["C", 0.0, 0.3333, 0.2058], ["H", 0.1667, 0.6667, 0.2264], ["H", 0.3333, 0.0, 0.2264], ["H", 0.1667, 0.1667, 0.2264], ["H", 0.3333, 0.5, 0.2264], ["H", 0.5, 0.8333, 0.2264], ["H", 0.5, 0.3333, 0.2264], ["H", 0.6667, 0.6667, 0.2264], ["H", 0.8333, 0.0, 0.2264], ["H", 0.6667, 0.1667, 0.2264], ["H", 0.8333, 0.5, 0.2264], ["H", 0.0, 0.8333, 0.2264], ["H", 0.0, 0.3333, 0.2264], ["O", 0.1588, 0.8365, 0.5572], ["Sr", 0.6777, 0.6545, 0.6548], ["O", 0.1952, 0.2777, 0.7326], ["O", 0.5803, 0.5108, 0.8429], ["O", 0.5729, 0.5267, 0.7186], ["O", 0.9088, 0.7727, 0.8637], ["Sr", 0.1489, 0.3411, 0.8133], ["O", 0.631, 0.7812, 0.62], ["O", 0.7284, 0.221, 0.7252], ["O", 0.7006, 0.5011, 0.9048], ["O", 0.9741, 0.156, 0.8411], ["O", 0.1234, 0.624, 0.9087], ["O", 0.3496, 0.3606, 0.6198], ["Sr", 0.7585, 0.4489, 0.7084], ["Sr", 0.8168, 0.0975, 0.8774], ["Sr", 0.5533, 0.3124, 0.8723], ["O", 0.3455, 0.0991, 0.8568], ["O", 0.6573, 0.8297, 0.5605], ["Sr", 0.4674, 0.0504, 0.7062], ["O", 0.472, 0.0416, 0.624], ["O", 0.1702, 0.3148, 0.9689], ["Sr", 0.8684, 0.5639, 0.9423], ["O", 0.7538, 0.2783, 0.8676], ["O", 0.5001, 0.0057, 0.5596], ["Sr", 0.1914, 0.5928, 0.6928], ["Sr", 0.2635, 0.0203, 0.6507], ["Sr", 0.4486, 0.6129, 0.587], ["Sr", 0.4566, 0.0104, 0.8298], ["Sr", 0.6737, 0.0232, 0.5893], ["O", 0.6678, 0.3444, 0.9656], ["O", 0.6927, 0.8418, 0.6826], ["Sr", 0.7653, 0.826, 0.7612], ["In", 0.5165, 0.3818, 0.8087], ["O", 0.611, 0.5819, 0.7876], ["In", 0.5374, 0.699, 0.7081], ["O", 0.9976, 0.92, 0.7389], ["O", 0.6855, 0.0914, 0.6701], ["Sr", 0.9902, 0.5669, 0.6401], ["O", 0.7781, 0.3539, 0.6209], ["Sr", 0.6391, 0.124, 0.7668], ["O", 0.0796, 0.3939, 0.6599], ["Sr", 0.5075, 0.6903, 0.8189], ["O", 0.8647, 0.1604, 0.9701], ["In", 0.1689, 0.6578, 0.8133], ["O", 0.6698, 0.8505, 0.9677], ["O", 0.9651, 0.5652, 0.8281], ["Sr", 0.8285, 0.3167, 0.8245], ["Sr", 0.0295, 0.3874, 0.7485], ["O", 0.3092, 0.1553, 0.9666], ["Sr", 0.3508, 0.3384, 0.6919], ["O", 0.3104, 0.2786, 0.7942], ["Sr", 0.9328, 0.5634, 0.8772], ["Sr", 0.3149, 0.8528, 0.5893], ["O", 0.0113, 0.5704, 0.7235], ["Sr", 0.3345, 0.6593, 0.8863], ["O", 0.5074, 0.4835, 0.5594], ["O", 0.271, 0.649, 0.622], ["O", 0.3411, 0.6112, 0.7281], ["O", 0.0244, 0.761, 0.6106], ["In", 0.5041, 0.6846, 0.9443], ["Sr", 0.9348, 0.1313, 0.6544], ["O", 0.2168, 0.5508, 0.7838], ["O", 0.275, 0.8502, 0.6801], ["Sr", 0.9677, 0.3346, 0.5881], ["Sr", 0.689, 0.0707, 0.9395], ["O", 0.1367, 0.8317, 0.9689], ["In", 0.9852, 0.6671, 0.5753], ["O", 0.4137, 0.5773, 0.6716], ["O", 0.4896, 0.9966, 0.9676], ["O", 0.1652, 0.3477, 0.5604], ["Sr", 0.0971, 0.9994, 0.8463], ["Sr", 0.0417, 0.7974, 0.7034], ["O", 0.0088, 0.5119, 0.5578], ["Sr", 0.8429, 0.852, 0.5914], ["O", 0.1309, 0.0811, 0.6812], ["Sr", 0.1932, 0.0276, 0.7719], ["O", 0.9292, 0.9147, 0.8011], ["O", 0.5276, 0.8396, 0.9156], ["O", 0.6047, 0.8948, 0.7321], ["O", 0.5086, 0.5247, 0.9689], ["Sr", 0.167, 0.174, 0.5865], ["In", 0.8136, 0.015, 0.8136], ["Sr", 0.3637, 0.7904, 0.7592], ["O", 0.3954, 0.5205, 0.9161], ["O", 0.3278, 0.6849, 0.5592], ["In", 0.2707, 0.4735, 0.6391], ["O", 0.5966, 0.2425, 0.8069], ["In", 0.0292, 0.0949, 0.7156], ["O", 0.0047, 0.493, 0.9681], ["Sr", 0.6787, 0.6875, 0.8823], ["Sr", 0.4949, 0.841, 0.6499], ["O", 0.4942, 0.2374, 0.6739], ["Sr", 0.5396, 0.3157, 0.5872], ["Sr", 0.2933, 0.8356, 0.9392], ["O", 0.6623, 0.8919, 0.8465], ["O", 0.6121, 0.9069, 0.791], ["O", 0.8194, 0.6711, 0.5581], ["Sr", 0.0164, 0.0636, 0.9518], ["O", 0.9376, 0.1095, 0.6106], ["O", 0.3292, 0.6675, 0.9672], ["Sr", 0.827, 0.6793, 0.8203], ["O", 0.2492, 0.8685, 0.8028], ["O", 0.8368, 0.7114, 0.9696], ["In", 0.6291, 0.2158, 0.6468], ["O", 0.8369, 0.1627, 0.5582], ["Sr", 0.4727, 0.3532, 0.939], ["In", 0.7613, 0.0563, 0.7067], ["O", 0.7025, 0.3404, 0.5584], ["O", 0.384, 0.0196, 0.7487], ["O", 0.277, 0.6029, 0.8407], ["O", 0.9393, 0.1506, 0.9179], ["O", 0.9998, 0.9941, 0.5587], ["O", 0.3413, 0.1644, 0.5599], ["Sr", 0.3978, 0.4577, 0.7557], ["O", 0.8701, 0.62, 0.673], ["Sr", 0.1093, 0.4153, 0.9349], ["O", 0.8966, 0.2152, 0.7886]]}, "structure_after_r2scan": {"lattice_angstrom": [[9.228, 5.328, 0.0], [-9.228, 5.328, 0.0], [0.0, 0.0, 51.998]], "sites_fractional": [["Si", 0.0026, 0.5015, 0.5262], ["Si", 0.1665, 0.8351, 0.5264], ["Si", 0.0009, 0.9998, 0.5279], ["Si", 0.1698, 0.3363, 0.529], ["Si", 0.3341, 0.6701, 0.5283], ["Si", 0.3384, 0.1669, 0.5287], ["Si", 0.5036, 0.4962, 0.5284], ["Si", 0.6653, 0.8337, 0.5292], ["Si", 0.5016, 0.0018, 0.5288], ["Si", 0.6757, 0.3354, 0.528], ["Si", 0.8302, 0.6677, 0.5265], ["Si", 0.8352, 0.1666, 0.5276], ["C", 0.1671, 0.6671, 0.5145], ["C", 0.3336, 0.999, 0.5151], ["C", 0.1684, 0.1672, 0.5159], ["C", 0.3351, 0.5001, 0.516], ["C", 0.4998, 0.8336, 0.5154], ["C", 0.503, 0.3299, 0.5151], ["C", 0.6637, 0.666, 0.5152], ["C", 0.8316, 0.9972, 0.5153], ["C", 0.6665, 0.1642, 0.5149], ["C", 0.8355, 0.5024, 0.5145], ["C", 0.9981, 0.8322, 0.5144], ["C", 0.0011, 0.333, 0.5152], ["Si", 0.1675, 0.6673, 0.4786], ["Si", 0.3343, 0.0007, 0.479], ["Si", 0.1678, 0.1676, 0.4794], ["Si", 0.3342, 0.5005, 0.4795], ["Si", 0.5008, 0.8342, 0.4793], ["Si", 0.501, 0.3331, 0.4791], ["Si", 0.6663, 0.6673, 0.479], ["Si", 0.8331, 0.9996, 0.4791], ["Si", 0.6668, 0.1665, 0.479], ["Si", 0.8341, 0.5009, 0.4786], ["Si", 1.0, 0.8336, 0.4786], ["Si", 0.0009, 0.3336, 0.479], ["C", 0.1667, 0.5, 0.4666], ["C", 0.3333, 0.8333, 0.4666], ["C", 0.1667, 1.0, 0.4666], ["C", 0.3333, 0.3333, 0.4666], ["C", 0.5, 0.6667, 0.4666], ["C", 0.5, 0.1667, 0.4666], ["C", 0.6667, 0.5, 0.4666], ["C", 0.8333, 0.8333, 0.4666], ["C", 0.6667, 1.0, 0.4666], ["C", 0.8333, 0.3333, 0.4666], ["C", 0.0, 0.6667, 0.4666], ["C", 0.0, 0.1667, 0.4666], ["Si", 0.1667, 0.5, 0.4302], ["Si", 0.3333, 0.8333, 0.4302], ["Si", 0.1667, 1.0, 0.4302], ["Si", 0.3333, 0.3333, 0.4302], ["Si", 0.5, 0.6667, 0.4302], ["Si", 0.5, 0.1667, 0.4302], ["Si", 0.6667, 0.5, 0.4302], ["Si", 0.8333, 0.8333, 0.4302], ["Si", 0.6667, 1.0, 0.4302], ["Si", 0.8333, 0.3333, 0.4302], ["Si", 0.0, 0.6667, 0.4302], ["Si", 0.0, 0.1667, 0.4302], ["C", 0.1667, 0.6667, 0.418], ["C", 0.3333, 0.0, 0.418], ["C", 0.1667, 0.1667, 0.418], ["C", 0.3333, 0.5, 0.418], ["C", 0.5, 0.8333, 0.418], ["C", 0.5, 0.3333, 0.418], ["C", 0.6667, 0.6667, 0.418], ["C", 0.8333, 0.0, 0.418], ["C", 0.6667, 0.1667, 0.418], ["C", 0.8333, 0.5, 0.418], ["C", 0.0, 0.8333, 0.418], ["C", 0.0, 0.3333, 0.418], ["Si", 0.1667, 0.6667, 0.3817], ["Si", 0.3333, 0.0, 0.3817], ["Si", 0.1667, 0.1667, 0.3817], ["Si", 0.3333, 0.5, 0.3817], ["Si", 0.5, 0.8333, 0.3817], ["Si", 0.5, 0.3333, 0.3817], ["Si", 0.6667, 0.6667, 0.3817], ["Si", 0.8333, 0.0, 0.3817], ["Si", 0.6667, 0.1667, 0.3817], ["Si", 0.8333, 0.5, 0.3817], ["Si", 0.0, 0.8333, 0.3817], ["Si", 0.0, 0.3333, 0.3817], ["C", 1.0, 0.5, 0.3698], ["C", 0.1667, 0.8333, 0.3698], ["C", 0.0, 0.0, 0.3698], ["C", 0.1667, 0.3333, 0.3698], ["C", 0.3333, 0.6667, 0.3698], ["C", 0.3333, 0.1667, 0.3698], ["C", 0.5, 0.5, 0.3698], ["C", 0.6667, 0.8333, 0.3698], ["C", 0.5, 1.0, 0.3698], ["C", 0.6667, 0.3333, 0.3698], ["C", 0.8333, 0.6667, 0.3698], ["C", 0.8333, 0.1667, 0.3698], ["Si", 1.0, 0.5, 0.3333], ["Si", 0.1667, 0.8333, 0.3333], ["Si", 0.0, 0.0, 0.3333], ["Si", 0.1667, 0.3333, 0.3333], ["Si", 0.3333, 0.6667, 0.3333], ["Si", 0.3333, 0.1667, 0.3333], ["Si", 0.5, 0.5, 0.3333], ["Si", 0.6667, 0.8333, 0.3333], ["Si", 0.5, 1.0, 0.3333], ["Si", 0.6667, 0.3333, 0.3333], ["Si", 0.8333, 0.6667, 0.3333], ["Si", 0.8333, 0.1667, 0.3333], ["C", 0.1667, 0.6667, 0.3212], ["C", 0.3333, 0.0, 0.3212], ["C", 0.1667, 0.1667, 0.3212], ["C", 0.3333, 0.5, 0.3212], ["C", 0.5, 0.8333, 0.3212], ["C", 0.5, 0.3333, 0.3212], ["C", 0.6667, 0.6667, 0.3212], ["C", 0.8333, 0.0, 0.3212], ["C", 0.6667, 0.1667, 0.3212], ["C", 0.8333, 0.5, 0.3212], ["C", 0.0, 0.8333, 0.3212], ["C", 0.0, 0.3333, 0.3212], ["H", 0.1667, 0.6667, 0.3006], ["H", 0.3333, 0.0, 0.3006], ["H", 0.1667, 0.1667, 0.3006], ["H", 0.3333, 0.5, 0.3006], ["H", 0.5, 0.8333, 0.3006], ["H", 0.5, 0.3333, 0.3006], ["H", 0.6667, 0.6667, 0.3006], ["H", 0.8333, 0.0, 0.3006], ["H", 0.6667, 0.1667, 0.3006], ["H", 0.8333, 0.5, 0.3006], ["H", 0.0, 0.8333, 0.3006], ["H", 0.0, 0.3333, 0.3006], ["Si", 0.0023, 0.5017, 0.999], ["Si", 0.1628, 0.8355, 0.9989], ["Si", 0.9981, 0.9991, 0.0107], ["Si", 0.1668, 0.3315, 0.9991], ["Si", 0.3319, 0.6645, 0.9993], ["Si", 0.3292, 0.1611, 0.9981], ["Si", 0.5002, 0.5012, 0.9999], ["Si", 0.6631, 0.8316, 0.999], ["Si", 0.4954, 0.9982, 0.9979], ["Si", 0.6672, 0.3345, 0.9975], ["Si", 0.8308, 0.6744, 0.999], ["Si", 0.8382, 0.1716, 0.9993], ["C", 0.1668, 0.6689, 0.0113], ["C", 0.3311, 0.9985, 0.0117], ["C", 0.1665, 0.166, 0.0129], ["C", 0.3317, 0.4981, 0.0119], ["C", 0.4983, 0.8326, 0.0115], ["C", 0.4973, 0.3308, 0.0107], ["C", 0.6641, 0.6678, 0.0124], ["C", 0.8298, 0.9991, 0.0122], ["C", 0.6662, 0.1662, 0.0105], ["C", 0.8328, 0.5033, 0.0106], ["C", 0.998, 0.8321, 0.0136], ["C", 0.0018, 0.3352, 0.0121], ["Si", 0.1675, 0.6676, 0.0477], ["Si", 0.3338, 0.9999, 0.0478], ["Si", 0.1685, 0.168, 0.0494], ["Si", 0.3328, 0.5, 0.048], ["Si", 0.4993, 0.8329, 0.0477], ["Si", 0.5, 0.3325, 0.0474], ["Si", 0.6658, 0.6665, 0.0482], ["Si", 0.831, 0.9996, 0.0493], ["Si", 0.6665, 0.1673, 0.0473], ["Si", 0.8328, 0.5004, 0.0473], ["Si", 0.0, 0.8316, 0.0496], ["Si", 0.0006, 0.3347, 0.048], ["C", 0.1667, 0.5, 0.0604], ["C", 0.3333, 0.8333, 0.0604], ["C", 0.1667, 1.0, 0.0604], ["C", 0.3333, 0.3333, 0.0604], ["C", 0.5, 0.6667, 0.0604], ["C", 0.5, 0.1667, 0.0604], ["C", 0.6667, 0.5, 0.0604], ["C", 0.8333, 0.8333, 0.0604], ["C", 0.6667, 1.0, 0.0604], ["C", 0.8333, 0.3333, 0.0604], ["C", 0.0, 0.6667, 0.0604], ["C", 0.0, 0.1667, 0.0604], ["Si", 0.1667, 0.5, 0.0968], ["Si", 0.3333, 0.8333, 0.0968], ["Si", 0.1667, 1.0, 0.0968], ["Si", 0.3333, 0.3333, 0.0968], ["Si", 0.5, 0.6667, 0.0968], ["Si", 0.5, 0.1667, 0.0968], ["Si", 0.6667, 0.5, 0.0968], ["Si", 0.8333, 0.8333, 0.0968], ["Si", 0.6667, 1.0, 0.0968], ["Si", 0.8333, 0.3333, 0.0968], ["Si", 0.0, 0.6667, 0.0968], ["Si", 0.0, 0.1667, 0.0968], ["C", 0.1667, 0.6667, 0.109], ["C", 0.3333, 0.0, 0.109], ["C", 0.1667, 0.1667, 0.109], ["C", 0.3333, 0.5, 0.109], ["C", 0.5, 0.8333, 0.109], ["C", 0.5, 0.3333, 0.109], ["C", 0.6667, 0.6667, 0.109], ["C", 0.8333, 0.0, 0.109], ["C", 0.6667, 0.1667, 0.109], ["C", 0.8333, 0.5, 0.109], ["C", 0.0, 0.8333, 0.109], ["C", 0.0, 0.3333, 0.109], ["Si", 0.1667, 0.6667, 0.1453], ["Si", 0.3333, 0.0, 0.1453], ["Si", 0.1667, 0.1667, 0.1453], ["Si", 0.3333, 0.5, 0.1453], ["Si", 0.5, 0.8333, 0.1453], ["Si", 0.5, 0.3333, 0.1453], ["Si", 0.6667, 0.6667, 0.1453], ["Si", 0.8333, 0.0, 0.1453], ["Si", 0.6667, 0.1667, 0.1453], ["Si", 0.8333, 0.5, 0.1453], ["Si", 0.0, 0.8333, 0.1453], ["Si", 0.0, 0.3333, 0.1453], ["C", 1.0, 0.5, 0.1573], ["C", 0.1667, 0.8333, 0.1573], ["C", 0.0, 0.0, 0.1573], ["C", 0.1667, 0.3333, 0.1573], ["C", 0.3333, 0.6667, 0.1573], ["C", 0.3333, 0.1667, 0.1573], ["C", 0.5, 0.5, 0.1573], ["C", 0.6667, 0.8333, 0.1573], ["C", 0.5, 1.0, 0.1573], ["C", 0.6667, 0.3333, 0.1573], ["C", 0.8333, 0.6667, 0.1573], ["C", 0.8333, 0.1667, 0.1573], ["Si", 1.0, 0.5, 0.1937], ["Si", 0.1667, 0.8333, 0.1937], ["Si", 0.0, 0.0, 0.1937], ["Si", 0.1667, 0.3333, 0.1937], ["Si", 0.3333, 0.6667, 0.1937], ["Si", 0.3333, 0.1667, 0.1937], ["Si", 0.5, 0.5, 0.1937], ["Si", 0.6667, 0.8333, 0.1937], ["Si", 0.5, 1.0, 0.1937], ["Si", 0.6667, 0.3333, 0.1937], ["Si", 0.8333, 0.6667, 0.1937], ["Si", 0.8333, 0.1667, 0.1937], ["C", 0.1667, 0.6667, 0.2058], ["C", 0.3333, 0.0, 0.2058], ["C", 0.1667, 0.1667, 0.2058], ["C", 0.3333, 0.5, 0.2058], ["C", 0.5, 0.8333, 0.2058], ["C", 0.5, 0.3333, 0.2058], ["C", 0.6667, 0.6667, 0.2058], ["C", 0.8333, 0.0, 0.2058], ["C", 0.6667, 0.1667, 0.2058], ["C", 0.8333, 0.5, 0.2058], ["C", 0.0, 0.8333, 0.2058], ["C", 0.0, 0.3333, 0.2058], ["H", 0.1667, 0.6667, 0.2264], ["H", 0.3333, 0.0, 0.2264], ["H", 0.1667, 0.1667, 0.2264], ["H", 0.3333, 0.5, 0.2264], ["H", 0.5, 0.8333, 0.2264], ["H", 0.5, 0.3333, 0.2264], ["H", 0.6667, 0.6667, 0.2264], ["H", 0.8333, 0.0, 0.2264], ["H", 0.6667, 0.1667, 0.2264], ["H", 0.8333, 0.5, 0.2264], ["H", 0.0, 0.8333, 0.2264], ["H", 0.0, 0.3333, 0.2264], ["O", 0.1575, 0.8318, 0.5577], ["Sr", 0.6786, 0.6223, 0.6549], ["O", 0.1863, 0.2348, 0.7326], ["O", 0.5738, 0.441, 0.8436], ["O", 0.5819, 0.5009, 0.7219], ["O", 0.8937, 0.7097, 0.8636], ["Sr", 0.1402, 0.2782, 0.8143], ["O", 0.6325, 0.7532, 0.6208], ["O", 0.7324, 0.182, 0.7274], ["O", 0.6955, 0.4389, 0.9045], ["O", 0.962, 0.0904, 0.8413], ["O", 0.1037, 0.568, 0.9094], ["O", 0.3581, 0.3551, 0.617], ["Sr", 0.753, 0.4056, 0.7097], ["Sr", 0.7996, 0.0291, 0.8783], ["Sr", 0.5405, 0.2417, 0.8742], ["O", 0.3305, 0.0257, 0.8591], ["O", 0.6575, 0.8291, 0.5605], ["Sr", 0.46, 0.0042, 0.7079], ["O", 0.469, 0.0079, 0.6253], ["O", 0.1678, 0.3061, 0.9686], ["Sr", 0.8582, 0.5465, 0.9431], ["O", 0.7455, 0.2165, 0.8697], ["O", 0.4984, 0.0004, 0.5598], ["Sr", 0.1854, 0.5482, 0.6942], ["Sr", 0.2537, 0.9717, 0.6521], ["Sr", 0.4461, 0.6015, 0.5873], ["Sr", 0.4453, 0.9389, 0.8321], ["Sr", 0.6743, 0.0243, 0.5895], ["O", 0.6692, 0.34, 0.9663], ["O", 0.6885, 0.8038, 0.6829], ["Sr", 0.7553, 0.7486, 0.7609], ["In", 0.5095, 0.3146, 0.8093], ["O", 0.6067, 0.5147, 0.7886], ["In", 0.5329, 0.6596, 0.7086], ["O", 0.9934, 0.8735, 0.7395], ["O", 0.6898, 0.064, 0.6705], ["Sr", 0.9849, 0.5363, 0.6403], ["O", 0.7645, 0.3255, 0.6215], ["Sr", 0.6294, 0.0593, 0.7673], ["O", 0.0784, 0.3669, 0.6586], ["Sr", 0.5052, 0.6314, 0.8189], ["O", 0.8583, 0.1656, 0.9687], ["In", 0.1644, 0.594, 0.8143], ["O", 0.6661, 0.8399, 0.9675], ["O", 0.9585, 0.4947, 0.8281], ["Sr", 0.8149, 0.2446, 0.8265], ["Sr", 0.0145, 0.333, 0.7496], ["O", 0.3038, 0.1475, 0.9675], ["Sr", 0.3456, 0.2996, 0.6931], ["O", 0.3019, 0.2176, 0.7952], ["Sr", 0.9164, 0.4973, 0.8782], ["Sr", 0.3142, 0.838, 0.5893], ["O", 0.0061, 0.5254, 0.725], ["Sr", 0.3198, 0.6109, 0.8885], ["O", 0.5096, 0.4806, 0.559], ["O", 0.2706, 0.6253, 0.6216], ["O", 0.3362, 0.5606, 0.7284], ["O", 0.0233, 0.7414, 0.612], ["In", 0.5007, 0.6651, 0.9447], ["Sr", 0.9343, 0.1052, 0.6544], ["O", 0.2141, 0.4876, 0.7846], ["O", 0.2671, 0.8053, 0.6812], ["Sr", 0.9794, 0.3301, 0.5881], ["Sr", 0.676, 0.0303, 0.9399], ["O", 0.1369, 0.839, 0.9685], ["In", 0.9838, 0.659, 0.5757], ["O", 0.4128, 0.539, 0.6721], ["O", 0.4815, 0.9863, 0.967], ["O", 0.1673, 0.3401, 0.5603], ["Sr", 0.0826, 0.941, 0.8501], ["Sr", 0.0375, 0.7504, 0.7049], ["O", 0.008, 0.5047, 0.5579], ["Sr", 0.8387, 0.844, 0.5912], ["O", 0.1258, 0.0469, 0.6811], ["Sr", 0.1825, 0.9657, 0.7743], ["O", 0.9193, 0.8462, 0.801], ["O", 0.4976, 0.8108, 0.9159], ["O", 0.5774, 0.8588, 0.7288], ["O", 0.509, 0.5116, 0.9687], ["Sr", 0.1684, 0.1625, 0.5864], ["In", 0.8066, 0.9525, 0.812], ["Sr", 0.3511, 0.7352, 0.7599], ["O", 0.4449, 0.5155, 0.9134], ["O", 0.3278, 0.6772, 0.5591], ["In", 0.2737, 0.4519, 0.6393], ["O", 0.5832, 0.1695, 0.8081], ["In", 0.0228, 0.0473, 0.7166], ["O", 0.0098, 0.5, 0.9681], ["Sr", 0.6554, 0.6084, 0.8835], ["Sr", 0.4982, 0.8119, 0.6509], ["O", 0.4861, 0.1967, 0.6756], ["Sr", 0.5398, 0.3143, 0.5879], ["Sr", 0.274, 0.7941, 0.9403], ["O", 0.642, 0.8576, 0.8426], ["O", 0.6113, 0.8318, 0.7868], ["O", 0.821, 0.6681, 0.5582], ["Sr", 0.0242, 0.0212, 0.954], ["O", 0.9358, 0.0974, 0.6101], ["O", 0.3326, 0.6568, 0.9679], ["Sr", 0.8226, 0.6126, 0.821], ["O", 0.2487, 0.8016, 0.8018], ["O", 0.839, 0.7098, 0.9688], ["In", 0.6224, 0.1834, 0.648], ["O", 0.836, 0.1633, 0.5583], ["Sr", 0.4751, 0.3309, 0.9405], ["In", 0.7561, 0.0145, 0.7072], ["O", 0.6998, 0.3393, 0.5583], ["O", 0.3716, 0.966, 0.7496], ["O", 0.2814, 0.5539, 0.8418], ["O", 0.9264, 0.0859, 0.9183], ["O", 0.9979, 0.9907, 0.5585], ["O", 0.3445, 0.1631, 0.5596], ["Sr", 0.3857, 0.4073, 0.7574], ["O", 0.8652, 0.5795, 0.6741], ["Sr", 0.0402, 0.3478, 0.9383], ["O", 0.8871, 0.154, 0.7893]]}, "definitions": "The barrier for holes is the channel's valence edge less the insulator's, and that for electrons is the insulator's conduction edge less the channel's. By our own rule, the glass's valence edge passes over one filled level for every 20 anions, which in oxides usually puts it 0.2 to 0.7 eV under the highest, and with nitrogen can put it further. Its conduction edge passes over up to as many empty levels that are spread over fewer than ten atoms.", "run_times": ["r²SCAN and HSE06 on the channel's crystal (8 atoms): 8 s on 16 vCPUs (Intel Xeon).", "melt, quench and vibrations of the glass with PET-MAD, 6 runs (105 atoms): 1,343 to 1,668 s each on 4 vCPUs (AMD EPYC).", "r²SCAN relaxation of the glass in the DFT code, 6 runs (105 atoms): 202 to 889 s each on 16 vCPUs (AMD EPYC, Intel Xeon).", "levels of the glass in the DFT code, once with HSE06 and twice with dielectric-dependent PBE0, 6 runs (105 atoms): 339 to 580 s each on 16 vCPUs (AMD EPYC, Intel Xeon).", "melt and quench of the insulator on the channel with PET-MAD, 10 runs (285 atoms): 928 to 1,990 s each on 16 vCPUs (AMD EPYC).", "r²SCAN relaxation of the stack in the DFT code, 10 runs (381 atoms): 264 to 814 s each on 16 vCPUs (AMD EPYC, Intel Xeon)."]}